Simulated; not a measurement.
{"formula": "Mo3Ga", "space_group": "Pm-3n", "property": "relaxed structure and ground state", "method": {"name": "B3LYP", "program": "dft", "in_general": "The crystal is relaxed with density functional theory in a plane-wave PAW code, using B3LYP, a hybrid functional that was fitted to molecules, with a fifth of exact exchange, with spin. DFT starts from a learned potential's guess (PET-MAD or PET-OMat) where that lies near the starting structure, and from the starting structure too where the guess goes far. A few collinear magnetic orders are tried wherever a moment survives, and the relaxation keeps the starting symmetry unless such an order lowers it. All this is at 0 K, for perfectly ordered crystals, without zero-point energy, spin–orbit coupling, a Hubbard U or long-range dispersion forces. Here r²SCAN relaxes each crystal first and searches its magnetic orders. B3LYP then relaxes it again on a coarser k-mesh, and its energy is corrected to the usual mesh by the change that r²SCAN shows between the two. In HSE06, where we tested it, that leaves an error of about 2 meV per atom in an insulator, and up to 20 in a metal. Where both functionals give a crystal no moments and a gap of over 0.15 eV, and r²SCAN shows that the coarser mesh displaces its structure, that is corrected in the same way."}, "notes": ["B3LYP began from r²SCAN's result, and ran on a coarser k-mesh. Its energy is corrected to the usual mesh by the change that r²SCAN shows between the two, which in a metal leaves it uncertain by 5 to 20 meV per atom."], "structure": {"cell": {"a": 4.976}, "sites": [["Mo", "6c", 0.25, 0, 0.5], ["Ga", "2a", 0, 0, 0]], "relaxed_in": "B3LYP", "starting_structure": "a measured one from the Crystallography Open Database", "before_relaxation": {"space_group": "Pm-3n", "cell": {"a": 4.945}, "sites": [["Mo", "6c", 0.25, 0, 0.5], ["Ga", "2a", 0, 0, 0]]}}, "values": {"volume_Å3_per_atom": 15.4, "density_g_per_cm3": 9.64, "formation_energy_eV_per_atom": -0.118, "band_gap_eV": 0.0, "magnetic_order": "none"}, "measured": ["Measured at 300 K: a = 4.945 Å (Routledge et al., Chemistry of Materials, 2021; COD 4003990). The relaxed volume is 1.9% larger."], "notes_on_the_results": {"notes": ["Relaxed Mo₃Ga: space group Pm-3n, 8 atoms in the primitive cell, 15.40 Å³ per atom, 9.64 g/cm³", "Neighbours: Mo has 10 Mo (2 at 2.49 and 8 at 3.05 Å) and 4 Ga at 2.78 Å. Ga has 12 Mo at 2.78 Å [icosahedron].", "Formation energy: −0.118 eV per atom, from bcc Mo (space group Im-3m) and α-Ga (space group Cmce).", "Magnetism: no moments. No lower state with moments came from a search in r²SCAN, or from a start with high spins in B3LYP.", "r²SCAN had relaxed the crystal to 15.06 Å³ per atom.", "Band gap (B3LYP): none, so it is a metal."]}, "run_times": {"this_calculation": ["r²SCAN single point, 7 runs (8 atoms): from 3 s (5×5×5 k-mesh) to 5 s (686 k-points) on 4 vCPUs (AMD EPYC), summing to 31 s.", "r²SCAN relaxation (8 atoms, 500 k-points, 4 steps): 5 s on 4 vCPUs (AMD EPYC).", "B3LYP single point, 3 runs (8 atoms, 5×5×5 k-mesh): from 20 s to 71 s (spin-polarised) on 16 vCPUs (AMD EPYC), summing to 2.5 min.", "B3LYP relaxation (8 atoms, 5×5×5 k-mesh, 5 steps): 57 s on 16 vCPUs (AMD EPYC).", "Together these used 58 vCPU-minutes."]}}